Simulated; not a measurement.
{"formula": "Fr2Zn3F8", "space_group": "C2/m", "property": "relaxed structure and formation energy", "method": {"name": "r²SCAN", "program": "dft", "known_error": "On oxides and halides in our tests, it missed measured formation enthalpies by 0.07 eV per atom and volumes by 1% on average."}, "notes": ["A learned potential took the relaxation's first steps, and DFT finished it. No distortion of lower symmetry was looked for, except any that an order of spins or orbitals brings, so the crystal may be unstable against one.", "The values with spin–orbit coupling rest on a further run, with no atom moved. All the others leave it out.", "The hull is built from a list of measured and predicted phases of these elements, in the same method. Most of those were relaxed by a learned potential and then loosely by DFT, which in a few left the potential's cell as it was.", "A label such as Zn1 counts that element's sites, in the structure's order.", "The formation energy is relative to bcc Fr (a calculated form, as the solid has never been made), hcp Zn and F₂ molecules.", "Our list of phases has no other structure of this formula, so none was compared.", "Nearly all the compounds of Fr from which the hull is built are copies of like elements' compounds, so a missing competing phase is likelier than usual.", "Francium has no stable isotope, so this crystal is radioactive.", "The gap of a halide in r²SCAN is typically 25 to 35% too narrow, by our tests."], "structure": {"cell": {"a": 14.215, "b": 6.395, "c": 5.462, "beta": 108.36}, "sites": [["Fr", "4i", 0.2763, 0, 0.8128], ["Zn", "2a", 0, 0, 0], ["Zn", "4h", 0, 0.2571, 0.5], ["F", "4i", 0.0799, 0, 0.3957], ["F", "4i", 0.409, 0, 0.5093], ["F", "8j", 0.0758, 0.2153, 0.871]], "relaxed_in": "r²SCAN", "before_relaxation": {"source": "a guess, made by putting other elements into another crystal's structure, with its cell estimated from like compounds, by learned potentials and a fit to DFT's volumes", "space_group": "C2/m", "cell": {"a": 13.925, "b": 6.477, "c": 5.506, "beta": 108.59}, "sites": [["Fr", "4i", 0.2753, 0, 0.8156], ["Zn", "2a", 0, 0, 0], ["Zn", "4h", 0, 0.2578, 0.5], ["F", "4i", 0.0821, 0, 0.3969], ["F", "4i", 0.405, 0, 0.5047], ["F", "8j", 0.0788, 0.2148, 0.872]]}}, "values": {"formation_energy_eV_per_atom": -2.674, "energy_above_hull_meV_per_atom": 36, "band_gap_eV": 4.57, "gap_is_direct": false, "least_direct_gap_eV": 4.76, "density_g_per_cm3": 5.6, "volume_Å3_per_atom": 18.13, "magnetic_order": "none", "formation_energy_with_spin_orbit_eV_per_atom": -2.675, "band_gap_with_spin_orbit_eV": 4.57, "least_direct_gap_with_spin_orbit_eV": 4.75, "dimensions_of_bonding": 3, "is_polar": false, "nearest_neighbours_Å": {"Zn–F": 1.99, "Fr–F": 2.88}, "neighbours": {"Fr": "6 F at 2.88 to 3.27 Å [1 more F at 3.68 Å]", "Zn1": "6 F (4 at 2.01 and 2 at 2.10 Å) [ZnF₆ octahedron, angles 79 to 101°]", "Zn2": "6 F (2 at 1.99, 2 at 2.03 and 2 at 2.17 Å) [ZnF₆ octahedron, angles 78 to 103°]", "F1": "3 Zn (1 at 2.10 and 2 at 2.17 Å) and 1 Fr at 3.00 Å", "F2": "2 Zn at 2.03 Å (100° apart) and 1 Fr at 2.88 Å", "F3": "2 Zn at 1.99 and 2.01 Å (106° apart) and 2 Fr at 2.90 and 3.27 Å"}, "shortest_distances_of_other_pairs_Å": {"Zn–Zn": 3.11, "Fr–Fr": 3.99}, "lowest_mixture_of_other_formulas": [{"formula": "Fr4Zn3F10", "space_group": "Cmce", "share_of_atoms": 0.654, "formation_energy_eV_per_atom": -2.773, "structure_is_by_analogy": true}, {"formula": "ZnF2", "space_group": "P4_2/mnm", "share_of_atoms": 0.346, "formation_energy_eV_per_atom": -2.591, "structure_is_from": "the Materials Project"}], "energy_above_that_mixture_meV_per_atom": 36}, "notes_on_the_results": {"notes": ["Through its 6 F, each Zn shares edges with 4 Zn. That count leaves out Fr.", "The relaxed crystal is itself among the listed phases, one built by analogy with a form of Cs₂Zn₃F₈.", "No moments survive from a start with parallel spins.", "The band gap is indirect, from the zone-boundary point k = (0, 0, 0.5) to Γ. The least direct gap lies at Γ. Here k is in the reciprocal axes of the conventional cell."]}, "run_times": {"relaxation_and_ground_state": ["The learned potential PET-MAD, first guess at the structure, which DFT may not use (13 atoms): 11 s on 4 vCPUs (Intel Xeon).", "r²SCAN single point, 3 runs (13 atoms): from 25 s (160 k-points) to 29 s (48 k-points, spin-polarised) on 4 vCPUs (Intel Xeon), summing to 79 s.", "r²SCAN relaxation (13 atoms, 48 k-points, 8 steps): 34 s on 16 vCPUs (Intel Xeon).", "r²SCAN single point with band energies (13 atoms, 48 k-points, bands at 105 k-points): 13 s on 16 vCPUs (Intel Xeon).", "r²SCAN single point with band energies (13 atoms, 48 k-points, bands at 26 k-points): 21 s on 4 vCPUs (Intel Xeon).", "r²SCAN+SOC single point with band energies (13 atoms, 30 k-points, bands at 11 k-points): 39 s on 16 vCPUs (Intel Xeon).", "Together these used 30 vCPU-minutes."]}}